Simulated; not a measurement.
{"formula": "Ag4Au2Sn", "space_group": "C2/m", "property": "Mössbauer parameters", "of": {"nucleus": "119Sn"}, "method": {"name": "r²SCAN", "program": "dft", "known_error": "In our tests its isomer shifts missed 27 measured ones by 0.12 mm/s on average, and its splittings were typically a quarter off, and too large for tin(II)."}, "notes": ["The parameters are for atoms at rest. Velocities are for the γ ray of 23.87 keV. The splitting has the sign of eQVzz, for the excited level's tabulated quadrupole moment Q of −132 mb (Stone, IAEA, INDC(NDS)-0833, 2021).", "The isomer shift is against CaSnO₃ or SnO₂, from the density at the nucleus by a straight line that is fitted to the measured shifts of 27 sites. How well it ranks similar crystals hasn't been tested.", "Spin–orbit coupling is left out, which can move the gradients at and beside Au and Sn. In our tests it moved some heavy elements' by next to nothing, and Bi's in Bi₂Se₃ by over half."], "caution": "The crystal's structure or ground state is in some doubt; see the notes after the results.", "structure": {"cell": {"a": 6.62, "b": 7.987, "c": 5.083, "beta": 103.34}, "sites": [["Ag", "8j", 0.1003, 0.3191, 0.7782], ["Au", "4i", 0.2242, 0, 0.5964], ["Sn", "2a", 0, 0, 0]], "relaxed_in": "r²SCAN", "starting_structure": "a calculated one from the Alexandria database"}, "values": {"sites": {"Sn": {"isomer_shift_mm_per_s": 1.86, "quadrupole_splitting_mm_per_s": -0.83, "Vzz_1e21_V_per_m2": 9.97, "asymmetry": 0.12, "Vzz_axis": "at 79° to its shortest bond (to Au)"}}}, "ground_state": {"method": "r²SCAN", "program": "dft", "energy_above_hull_meV_per_atom": 78, "magnetic_order": "none"}, "notes_on_the_results": {"notes": ["By Löwdin's projections, Sn's valence shell holds 1.60 s and 3.30 p electrons, of which the p orbital along the axis of Vzz holds 1.03 electrons, and the two across it 1.13 each on average. These counts move charge from anions to cations, so they compare only between sites with like neighbours, and to about 0.03 electron. In our tests an imbalance of under 0.2 electron followed the gradient poorly. In a few test crystals an s electron was worth about +3.6 mm/s of shift, and a p electron −0.4.", "The remaining notes are on the crystal's structure and ground state.", "The crystal's relaxation moved far from the starting structure."]}, "run_times": {"this_property": ["r²SCAN single point with electric field gradients, 2 runs (7 atoms): 27 s (1,536 k-points) and 49 s (3,024 k-points) on 16 vCPUs (Intel Xeon).", "r²SCAN single point (7 atoms, 672 k-points): 92 s on 4 vCPUs (Intel Xeon).", "Together these used 26 vCPU-minutes."]}}